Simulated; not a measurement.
{"formula": "YZnF6", "space_group": "Fm-3m", "property": "magnetic ground state among collinear orders", "method": {"name": "r²SCAN", "program": "our DFT code", "known_error": "On oxides and halides that come out as metals without a U in our tests, it told rightly whether a magnet has a net moment or is an antiferromagnet in 25 of 44, and gave moments to 32 of 38 that have no magnetic order. Its competing phases and elements may have used any of our builds. Put on one zero, their energies agreed within 0.13 meV per atom in nine of ten, but about one magnetic run in fifty ended in another state."}, "notes": ["The moments are spins alone, and a site's is that within a sphere whose radius is about 0.4 of its atom's shortest bond.", "Without a U, r²SCAN can turn an insulating oxide or halide with moments into a metal.", "r²SCAN can give a metal moments that are too large, or that the real one lacks, and can choose the wrong order."], "caution": "Some of these results are doubtful; see the notes after them.", "structure": {"cell": {"a": 8.16}, "sites": [["Y", "4a", 0, 0, 0], ["Zn", "4b", 0.5, 0.5, 0.5], ["F", "24e", 0.2646, 0, 0]], "relaxed_in": "r²SCAN", "starting_structure": "a calculated one from the Alexandria database"}, "values": {"magnetic_order": "ferromagnetic", "kind_of_order_is_decided_in_this_method": false, "net_moment_μB_per_formula_unit": 1.0, "magnetisation_T": 0.086, "site_moments_μB": {"Zn": 0.31, "F": 0.11}, "spin_polarisation_at_fermi_level_percent": -100, "whole_band_gap_of_the_insulating_spin_eV": 8.01, "list_of_orders": [{"order": "parallel spins", "energy_meV_per_magnetic_atom": 0}, {"order": "spins opposed in 2/3 of the Zn–Zn pairs at 5.77 Å", "energy_meV_per_magnetic_atom": 2.0}, {"order": "spins opposed in 1/4 of the Zn–Zn pairs at 5.77 Å", "energy_meV_per_magnetic_atom": 16.3}, {"order": "spins opposed in half of the Zn–Zn pairs at 5.77 Å", "energy_meV_per_magnetic_atom": 79}]}, "ground_state": {"method": "r²SCAN", "program": "our DFT code", "energy_above_hull_meV_per_atom": 154}, "repeats": [{"of": "relaxation and ground state", "report": ["VASP relaxed YZnF₆ again in r²SCAN, from our DFT code's structure but with its own starting spins, with VASP's own PAW files and energies of the elements. Our DFT code's values are in brackets.", "It has space group Fm-3m, with a = 8.168 Å (8.160 Å), and no atom shifted by more than 0.002 Å within the cell.", "Formation energy: −3.071 eV per atom (−3.067).", "Volume: 17.03 Å³ per atom (16.98).", "Gap: 0.00 eV (0.00).", "Net moment: 1.00 μB per formula unit (1.00).", "Largest site moment: 0.31 μB (0.31).", "Magnetism: undecided, since the lowest states are too close to rank with confidence. One has opposed spins and no net moment, and the results here are for another, which is ferromagnetic, with a net moment of 1.00 μB per formula unit (μ₀M = 0.086 T). The moments within atomic spheres, whose radii are about 0.4 of each atom's shortest bond and so grow with it, are Zn 0.31, F 0.11 μB.", "This is the lowest state found from nine collinear starts. On the structure relaxed from parallel spins, rougher runs with fewer k-points give the states these energies in meV per Zn, by the share of Zn–Zn pairs that are opposed: parallel, 0; 2/3 at 5.77 Å, +14.3; 1/4 at 5.77 Å, +23; half at 5.77 Å, +92. With the full k-points, and relaxed only where that promised a gain, the best other state lies 2.2 meV per Zn higher. The list leaves out the state without moments, which lies at +109.", "The written symmetry leaves electrons in a partly filled degenerate level, so strains that split it were tried too, and led to this state. The crystal then relaxed back to that symmetry, or nearly."], "run_times": {"this_calculation": ["VASP, r²SCAN single point, 14 runs: from 50 s (8 atoms, 5×5×5 k-mesh, light settings) to 9.3 min (16 atoms, 64 k-points, spin-polarised, light settings) on 4 vCPUs, summing to 51 min.", "VASP, r²SCAN single point, 2 runs (spin-polarised): 11 min (32 atoms, 64 k-points, light settings) and 24 min (16 atoms, 216 k-points) on 16 vCPUs (AMD EPYC).", "The learned potential PET-OMat, finite-difference Hessian to precondition DFT's relaxation, 3 runs (8 atoms): 9 to 22 s each on 4 vCPUs (AMD EPYC), summing to 40 s.", "VASP, r²SCAN relaxation, 3 runs (8 atoms, spin-polarised): from 3.7 min (5×5×5 k-mesh, 3 steps) to 12 min (7×7×7 k-mesh, 3 steps) on 16 vCPUs (AMD EPYC), summing to 25 min.", "VASP, r²SCAN single point with band energies (8 atoms, 7×7×7 k-mesh, bands at 158 k-points, spin-polarised): 8.7 min on 16 vCPUs (AMD EPYC).", "Together these used 22 vCPU-hours."]}}], "notes_on_the_results": {"notes": ["By their coarse meshes of k-points, the list's energies can be several meV off.", "The polarisation is averaged over about 0.1 eV, and is negative since it favours the minority spin.", "The magnetic order is undecided, since the lowest states are too close to rank with confidence. One of them has opposed spins and no net moment, and the values are for another.", "This is the lowest state found from nine collinear starts. The list's distances and energies, per Zn, are from rougher runs with fewer k-points, on the structure relaxed from parallel spins. With the full k-points, and relaxed only where that promised a gain, the best other state lies 0.9 meV per Zn higher. The list leaves out the state without moments, which lies at +110.", "The Zn ions lie on a symmetry axis and, by a rough count from the net moment, may have their d level partly filled. Uniform strains that split it led to no clearly lower state, but no run started from a Jahn–Teller distortion that alternates from ion to ion. So r²SCAN could have missed a gap that needs such a distortion, or an order of the orbitals or charges.", "It is a half-metal, with its gap in the majority spin."]}}